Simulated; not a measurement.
{"formula": "La4SbTe3", "space_group": "I4/mmm", "property": "Mössbauer parameters", "of": {"nucleus": "121Sb"}, "method": {"name": "r²SCAN+rVV10", "program": "dft", "known_error": "In our tests its isomer shifts missed 16 measured ones by 0.5 mm/s on average, and its quadrupole couplings missed 83 measured ones of various elements, three of them Sb's, by 10% in the median."}, "notes": ["The parameters are for atoms at rest. Velocities are for the γ ray of 37.13 keV. The coupling is eQVzz, for the ground level's tabulated quadrupole moment Q of −543 mb (Stone, IAEA, INDC(NDS)-0833, 2021).", "The isomer shift is against InSb, from the density at the nucleus by a straight line that is fitted to the measured shifts of 16 sites. In our tests that line put InSb itself at +0.47 mm/s, and not at zero. How well it ranks similar crystals hasn't been tested.", "Spin–orbit coupling is left out, which can move the gradients at and beside Sb and Te. In our tests it moved some heavy elements' by next to nothing, and Bi's in Bi₂Se₃ by over half."], "values": {"sites": {"Sb": {"isomer_shift_mm_per_s": 1.2, "quadrupole_coupling_mm_per_s": 1.05, "Vzz_1e21_V_per_m2": -2.4, "asymmetry": 0, "Vzz_axis": "along c (towards a neighbouring La)"}}}, "structure": {"cell": {"a": 6.475, "c": 12.97}, "sites": [["La", "4c", 0, 0.5, 0], ["La", "4e", 0, 0, 0.246], ["Sb", "2a", 0, 0, 0], ["Te", "2b", 0, 0, 0.5], ["Te", "4d", 0, 0.5, 0.25]], "relaxed_in": "r²SCAN+rVV10", "starting_structure": "a calculated one from the Alexandria database"}, "ground_state": {"method": "r²SCAN+rVV10", "program": "dft", "energy_above_hull_meV_per_atom": 2, "magnetic_order": "none"}, "notes_on_the_results": {"notes": ["By Löwdin's projections, Sb's valence shell holds 1.53 s and 3.89 p electrons, of which the p orbital along the axis of Vzz holds 1.30 electrons, and the two across it 1.29 each on average. These counts move charge from anions to cations, so they compare only between sites with like neighbours, and to about 0.03 electron. In our tests an imbalance of under 0.2 electron followed the gradient poorly. In a few test crystals an s electron was worth about −19 mm/s of shift, and a p electron +1."]}, "run_times": {"this_property": ["r²SCAN+rVV10 single point with electric field gradients, 2 runs (8 atoms): 17 s (1,600 k-points) and 26 s (800 k-points) on 16 vCPUs.", "r²SCAN+rVV10 single point (8 atoms, 392 k-points): 32 s on 4 vCPUs (AMD EPYC).", "Together these used 14 vCPU-minutes."]}}